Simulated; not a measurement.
{"material": "amorphous Hf₀.₇Ta₀.₃O₁.₃₁N₀.₅₆ on monolayer MoS₂", "family": "amorphous insulators on monolayer channels", "design": {"channel": "MoS2", "host": "Hf", "guest": "Ta", "share": 0.3, "nitrogen": 0.3}, "what": "one periodic stack of amorphous Hf₀.₇Ta₀.₃O₁.₃₁N₀.₅₆ and monolayer MoS₂, with two interfaces", "formula": "Hf28Mo12Ta12H8N24O54S24", "method": "A stack is periodic, with one perfect trigonal prismatic sheet of 12 formula units between the two faces of a film of the insulator. The film was melted and quenched alone by the learned potential PET-MAD, with every mass set to 25 u, and four hydrogens on each face, which extra anions balance (two H₂O in an oxide). Restraints kept it within 21 Å, the anions apart, and each hydrogen on an anion near its face. That potential, with D3's dispersion, laid the sheet on the film and set the stack's height. Then r²SCAN+rVV10 relaxed its atoms for up to about eight steps at Γ, and r²SCAN at one other k-point lined up the sheet and the film's middle by the potentials at their atoms. The insulator's edges are medians over 6 cells of the glass alone, which PET-MAD quenched and r²SCAN relaxed. They are from PBE0 with 1/ε∞ of exact exchange, in one snapshot of PET-MAD's zero-point and 300 K vibrations. The sheet is cut from the 2H crystal, as r²SCAN+rVV10 relaxes that. Its edges are the free sheet's in HSE06, each moved as spin–orbit coupling moves r²SCAN's. The code is our DFT code, but for the crystal, the spin–orbit shifts and the glass's ε∞, which are VASP's.", "check_against_measurements": {"summary": "This method failed its check, against 20 barriers for holes by photoemission on MoS₂ and WS₂ of one or more layers. A change of insulator was 1.31 eV off (root mean square), where 0.5 was allowed and predicting no change gives 1.28. The values were 1.0 eV off, and the worst, one each of TiO₂ and ZnO, 2.5 eV. Three changes of channel on silica were 0.95 eV off, against 0.57. Six conduction edges by internal photoemission were from 0.4 eV too low to 1.4 eV too high. These figures are from before hydrogen was tethered to the anions in the melt. The channel's gap, which the barrier for electrons subtracts, is unchecked, as are the density, the permittivity and the bonds.", "properties": {}}, "caveats": ["The barriers rest on the dipoles of the film's faces, which the potential and the assumed amount of hydrogen set, and the standard errors leave that out. The potential feels no long-range field, and nothing keeps a film unpolarised. So a stack's barriers are for the film's middle, between faces whose own can differ by 2 eV. An insulator that is grown on a sheet may meet it quite differently, and its screening of the sheet's gap isn't included.", "A stack has a gap if r²SCAN gives it over 0.3 eV at its one k-point. The others are averaged in, and the mean is unsound if they are the majority.", "By our own rule, a cell is partly crystallised if its cations' strongest Bragg peak is over half a perfect crystal's. Glassy ones have 0.15 to 0.4 of it, and some lie between.", "The hybrid's gaps of these glasses can miss those of real films by about 2 eV either way. Silica's is 9.9 eV against a measured 8.9 (Afanas'ev and Stesmans, 2000).", "The quick quench leaves defects in some films, such as molecules of water, or silicon with under four anions."], "against_photoemission": "This very pair wasn't compared. In the check's HfO₂ on multilayer MoS₂, the barrier for holes is 0.19 eV above the median of 2 series of measurements (whose values span 0.2 eV). Nitrogen moves the valence edge, and this design may miss by another amount.", "this_stack": {"electron_barrier_ev": 1.286, "hole_barrier_ev": 0.607, "r2scan_gap_at_one_k_point_ev": 1.437}, "mean_of_all_stacks": {"electron_barrier_ev": 1.289, "hole_barrier_ev": 0.604, "percent_with_a_gap": 100.0}, "partly_crystallised": false, "strongest_bragg_peak_of_the_cations": 0.194, "closest_pair_across_without_hydrogen": {"atoms": "S–O", "angstrom": 3.08}, "hydrogens_on_no_anion": 0, "oxygens_with_two_or_more_hydrogens": 0, "quench_ps": 14.7, "structure_from_learned_potential": {"lattice_angstrom": [[11.0, 0.0, 0.0], [-5.5, 9.526, 0.0], [0.0, 0.0, 25.399]], "sites_fractional": [["Mo", 0.1656, 0.6718, 0.0569], ["S", 0.8333, 0.3393, 0.9955], ["S", 0.8329, 0.3397, 0.1179], ["Mo", 0.3324, 0.0054, 0.0564], ["S", 0.9994, 0.672, 0.9954], ["S", 0.9991, 0.6728, 0.1179], ["Mo", 0.1656, 0.1717, 0.0565], ["S", 0.8321, 0.8391, 0.9952], ["S", 0.8326, 0.8389, 0.1176], ["Mo", 0.3323, 0.5047, 0.0567], ["S", 0.9991, 0.1725, 0.9955], ["S", 0.9995, 0.1721, 0.1179], ["Mo", 0.4991, 0.8383, 0.0566], ["S", 0.1653, 0.5055, 0.996], ["S", 0.1662, 0.5059, 0.1182], ["Mo", 0.4999, 0.3395, 0.0564], ["S", 0.1656, 0.0054, 0.9949], ["S", 0.1645, 0.005, 0.1173], ["Mo", 0.6658, 0.6719, 0.0563], ["S", 0.3328, 0.338, 0.9956], ["S", 0.3324, 0.338, 0.1177], ["Mo", 0.8325, 0.0056, 0.0567], ["S", 0.4989, 0.6715, 0.9953], ["S", 0.4995, 0.6714, 0.1174], ["Mo", 0.6669, 0.1728, 0.0565], ["S", 0.3324, 0.838, 0.9954], ["S", 0.3321, 0.8388, 0.1177], ["Mo", 0.8328, 0.5057, 0.0566], ["S", 0.5002, 0.1725, 0.9952], ["S", 0.5009, 0.1738, 0.1169], ["Mo", 0.9988, 0.8386, 0.0562], ["S", 0.6664, 0.5058, 0.9953], ["S", 0.6663, 0.5063, 0.1177], ["Mo", 0.9993, 0.3389, 0.057], ["S", 0.6661, 0.0057, 0.9956], ["S", 0.6661, 0.006, 0.1178], ["N", 0.2749, 0.4482, 0.8789], ["O", 0.1624, 0.2066, 0.5267], ["O", 0.9999, 0.0201, 0.6262], ["O", 0.8513, 0.2212, 0.6271], ["N", 0.4895, 0.5229, 0.5263], ["Hf", 0.2941, 0.4207, 0.562], ["Hf", 0.8392, 0.6611, 0.4782], ["O", 0.8925, 0.4989, 0.6427], ["O", 0.4448, 0.3837, 0.8148], ["O", 0.943, 0.0539, 0.4653], ["O", 0.9104, 0.6629, 0.3361], ["N", 0.0034, 0.8402, 0.5121], ["O", 0.8296, 0.033, 0.5638], ["Hf", 0.6359, 0.7114, 0.6984], ["O", 0.5583, 0.4575, 0.3759], ["Ta", 0.0517, 0.6153, 0.3166], ["O", 0.7225, 0.0312, 0.8032], ["Hf", 0.2696, 0.8611, 0.3941], ["Ta", 0.1593, 0.8279, 0.5404], ["Hf", 0.456, 0.8075, 0.6017], ["O", 0.2921, 0.5792, 0.6123], ["N", 0.2107, 0.9296, 0.3286], ["N", 0.4243, 0.8518, 0.3405], ["N", 0.1272, 0.2518, 0.3724], ["O", 0.7217, 0.1114, 0.7071], ["Ta", 0.8338, 0.6561, 0.633], ["O", 0.7977, 0.9111, 0.7263], ["O", 0.0319, 0.7577, 0.613], ["Ta", 0.5369, 0.6961, 0.4633], ["N", 0.4787, 0.7691, 0.524], ["O", 0.9626, 0.9441, 0.3591], ["Hf", 0.8018, 0.9311, 0.4006], ["O", 0.2048, 0.7748, 0.4694], ["Hf", 0.0009, 0.0105, 0.545], ["N", 0.8056, 0.6614, 0.7076], ["O", 0.1813, 0.4418, 0.5032], ["Hf", 0.1368, 0.1023, 0.6852], ["O", 0.6739, 0.2686, 0.3856], ["Hf", 0.305, 0.1433, 0.4884], ["N", 0.5881, 0.8641, 0.6656], ["O", 0.5319, 0.1121, 0.3023], ["Hf", 0.2625, 0.9065, 0.6983], ["N", 0.1749, 0.7068, 0.2614], ["O", 0.3842, 0.5737, 0.4219], ["N", 0.3011, 0.8589, 0.616], ["O", 0.0488, 0.6573, 0.7911], ["O", 0.5902, 0.2347, 0.6365], ["O", 0.7171, 0.1327, 0.4809], ["N", 0.2163, 0.4787, 0.7653], ["Hf", 0.7156, 0.6244, 0.3387], ["O", 0.4242, 0.9464, 0.7451], ["O", 0.3524, 0.9766, 0.5179], ["Hf", 0.4811, 0.3395, 0.6713], ["O", 0.3601, 0.5308, 0.3135], ["Ta", 0.5894, 0.4356, 0.547], ["N", 0.2042, 0.0156, 0.4267], ["Ta", 0.4737, 0.7258, 0.3071], ["O", 0.9114, 0.8901, 0.821], ["Hf", 0.5547, 0.2963, 0.3278], ["O", 0.7621, 0.7856, 0.6283], ["O", 0.5433, 0.7515, 0.7615], ["O", 0.0953, 0.1951, 0.8169], ["Ta", 0.5895, 0.9353, 0.7442], ["Hf", 0.9351, 0.7481, 0.7702], ["Ta", 0.261, 0.4386, 0.6875], ["N", 0.473, 0.8094, 0.2346], ["O", 0.1592, 0.6942, 0.7007], ["O", 0.4565, 0.0252, 0.4238], ["Hf", 0.9069, 0.0565, 0.783], ["Hf", 0.5965, 0.0447, 0.3659], ["Hf", 0.1034, 0.6077, 0.6245], ["O", 0.2861, 0.2884, 0.7242], ["N", 0.6563, 0.4682, 0.282], ["O", 0.7794, 0.6127, 0.5527], ["Hf", 0.4207, 0.0944, 0.5909], ["O", 0.2075, 0.032, 0.5644], ["Hf", 0.348, 0.4032, 0.3734], ["Hf", 0.5224, 0.9589, 0.4883], ["O", 0.3313, 0.1099, 0.6656], ["Ta", 0.1602, 0.0556, 0.3605], ["O", 0.6616, 0.2809, 0.8459], ["Ta", 0.7608, 0.1652, 0.5586], ["N", 0.5938, 0.8771, 0.4289], ["O", 0.8071, 0.3483, 0.5378], ["N", 0.1034, 0.9319, 0.7289], ["N", 0.5722, 0.0296, 0.5729], ["O", 0.959, 0.418, 0.3048], ["N", 0.7958, 0.0874, 0.3566], ["O", 0.3135, 0.3041, 0.4477], ["O", 0.6197, 0.3468, 0.7275], ["Hf", 0.7778, 0.3406, 0.4564], ["N", 0.9707, 0.3452, 0.4315], ["O", 0.887, 0.3869, 0.7502], ["Hf", 0.637, 0.4102, 0.8032], ["O", 0.3244, 0.026, 0.2153], ["Hf", 0.0959, 0.2574, 0.4548], ["O", 0.4109, 0.3089, 0.5921], ["O", 0.5013, 0.2307, 0.5214], ["Hf", 0.3313, 0.9052, 0.2699], ["N", 0.1571, 0.6391, 0.3807], ["O", 0.1005, 0.6241, 0.5454], ["Hf", 0.82, 0.0208, 0.6545], ["Hf", 0.9597, 0.2807, 0.3548], ["Hf", 0.7676, 0.3057, 0.6816], ["N", 0.7249, 0.7241, 0.4362], ["O", 0.6745, 0.4492, 0.4762], ["O", 0.6448, 0.487, 0.6254], ["N", 0.6559, 0.772, 0.327], ["O", 0.9289, 0.554, 0.451], ["O", 0.0868, 0.4546, 0.6769], ["O", 0.9916, 0.151, 0.7126], ["Ta", 0.2644, 0.3641, 0.8108], ["Hf", 0.1161, 0.5625, 0.4573], ["O", 0.1962, 0.3048, 0.6319], ["O", 0.7748, 0.6036, 0.816], ["Ta", 0.0732, 0.5297, 0.749], ["O", 0.3471, 0.2318, 0.3355], ["N", 0.459, 0.5243, 0.6804], ["H", 0.3853, 0.1162, 0.2002], ["H", 0.7108, 0.4794, 0.2484], ["H", 0.5673, 0.8738, 0.2171], ["H", 0.4092, 0.7412, 0.2065], ["H", 0.6855, 0.208, 0.8446], ["H", 0.8391, 0.8343, 0.8463], ["H", 0.3535, 0.4767, 0.9054], ["H", 0.1977, 0.4596, 0.8959]]}, "structure_after_r2scan": {"lattice_angstrom": [[11.0, 0.0, 0.0], [-5.5, 9.526, 0.0], [0.0, 0.0, 25.399]], "sites_fractional": [["Mo", 0.156, 0.6605, 0.0481], ["S", 0.8233, 0.3268, 0.986], ["S", 0.8223, 0.3267, 0.1092], ["Mo", 0.3227, 0.9935, 0.0477], ["S", 0.9899, 0.6602, 0.9862], ["S", 0.9891, 0.6602, 0.1094], ["Mo", 0.156, 0.1595, 0.0478], ["S", 0.8228, 0.8266, 0.9859], ["S", 0.8227, 0.8265, 0.109], ["Mo", 0.3224, 0.4926, 0.0479], ["S", 0.9895, 0.1602, 0.9862], ["S", 0.989, 0.1592, 0.1092], ["Mo", 0.4889, 0.8266, 0.0476], ["S", 0.155, 0.4935, 0.9872], ["S", 0.156, 0.4933, 0.1096], ["Mo", 0.4898, 0.3269, 0.0475], ["S", 0.1562, 0.9934, 0.9861], ["S", 0.1558, 0.9928, 0.1092], ["Mo", 0.6562, 0.6599, 0.0475], ["S", 0.3226, 0.3259, 0.9865], ["S", 0.3229, 0.326, 0.1094], ["Mo", 0.8226, 0.9931, 0.0475], ["S", 0.4889, 0.6596, 0.9863], ["S", 0.4895, 0.6597, 0.109], ["Mo", 0.6564, 0.1603, 0.0473], ["S", 0.3223, 0.8266, 0.9863], ["S", 0.3228, 0.8273, 0.1094], ["Mo", 0.823, 0.4935, 0.0475], ["S", 0.4893, 0.16, 0.9859], ["S", 0.4904, 0.1608, 0.1085], ["Mo", 0.9895, 0.8267, 0.0475], ["S", 0.6564, 0.4933, 0.9858], ["S", 0.6564, 0.4935, 0.109], ["Mo", 0.9889, 0.3263, 0.048], ["S", 0.6558, 0.9931, 0.986], ["S", 0.656, 0.9934, 0.109], ["N", 0.2886, 0.4575, 0.8759], ["O", 0.1678, 0.2105, 0.5292], ["O", 0.0011, 0.0193, 0.6294], ["O", 0.8513, 0.2216, 0.6302], ["N", 0.4906, 0.5248, 0.5286], ["Hf", 0.2961, 0.4215, 0.5642], ["Hf", 0.8408, 0.6637, 0.4814], ["O", 0.8927, 0.5022, 0.6462], ["O", 0.4548, 0.3893, 0.8138], ["O", 0.9454, 0.0576, 0.4692], ["O", 0.9113, 0.6673, 0.3371], ["N", 0.0056, 0.8426, 0.5154], ["O", 0.8341, 0.0364, 0.567], ["Hf", 0.6379, 0.7128, 0.7027], ["O", 0.5585, 0.4599, 0.3796], ["Ta", 0.0519, 0.6185, 0.3187], ["O", 0.725, 0.0349, 0.8071], ["Hf", 0.2711, 0.865, 0.3954], ["Ta", 0.1635, 0.832, 0.5419], ["Hf", 0.4606, 0.812, 0.6046], ["O", 0.2926, 0.5787, 0.616], ["N", 0.2173, 0.9398, 0.3303], ["N", 0.4249, 0.8548, 0.3426], ["N", 0.1274, 0.2557, 0.3757], ["O", 0.7251, 0.1153, 0.7111], ["Ta", 0.8355, 0.6593, 0.6363], ["O", 0.7983, 0.9152, 0.7305], ["O", 0.0328, 0.7589, 0.6159], ["Ta", 0.539, 0.6992, 0.4654], ["N", 0.4794, 0.7712, 0.5265], ["O", 0.9643, 0.9451, 0.3629], ["Hf", 0.8094, 0.9399, 0.4054], ["O", 0.2107, 0.7805, 0.4714], ["Hf", 0.0059, 0.0142, 0.548], ["N", 0.8083, 0.6647, 0.7116], ["O", 0.1844, 0.4451, 0.506], ["Hf", 0.1385, 0.1041, 0.6879], ["O", 0.6779, 0.272, 0.3889], ["Hf", 0.3112, 0.1502, 0.4904], ["N", 0.5904, 0.8681, 0.6699], ["O", 0.5339, 0.1174, 0.3046], ["Hf", 0.266, 0.909, 0.7011], ["N", 0.177, 0.7108, 0.2635], ["O", 0.3852, 0.5785, 0.4239], ["N", 0.3037, 0.8619, 0.6189], ["O", 0.0568, 0.6628, 0.794], ["O", 0.5917, 0.236, 0.6393], ["O", 0.7187, 0.1349, 0.4837], ["N", 0.218, 0.4792, 0.7655], ["Hf", 0.7171, 0.6308, 0.3441], ["O", 0.4251, 0.9476, 0.7488], ["O", 0.3556, 0.9815, 0.5205], ["Hf", 0.4824, 0.3423, 0.6743], ["O", 0.3562, 0.5321, 0.3152], ["Ta", 0.5922, 0.4394, 0.5505], ["N", 0.207, 0.0204, 0.4298], ["Ta", 0.4722, 0.7272, 0.3086], ["O", 0.9137, 0.893, 0.8242], ["Hf", 0.5559, 0.2997, 0.3319], ["O", 0.7604, 0.7872, 0.6323], ["O", 0.5452, 0.7541, 0.7653], ["O", 0.1004, 0.2002, 0.8196], ["Ta", 0.5915, 0.9379, 0.7477], ["Hf", 0.9401, 0.7512, 0.7739], ["Ta", 0.2615, 0.4431, 0.688], ["N", 0.4752, 0.8135, 0.236], ["O", 0.1607, 0.6966, 0.7026], ["O", 0.4592, 0.0279, 0.426], ["Hf", 0.9078, 0.0589, 0.7868], ["Hf", 0.5989, 0.0477, 0.3679], ["Hf", 0.1035, 0.6099, 0.6267], ["O", 0.2877, 0.2923, 0.7269], ["N", 0.6553, 0.4714, 0.2864], ["O", 0.7808, 0.6178, 0.5563], ["Hf", 0.4223, 0.0966, 0.594], ["O", 0.2107, 0.0355, 0.5667], ["Hf", 0.3498, 0.4084, 0.3749], ["Hf", 0.5234, 0.9615, 0.4907], ["O", 0.3318, 0.1114, 0.6686], ["Ta", 0.1627, 0.0611, 0.3637], ["O", 0.6628, 0.2806, 0.8494], ["Ta", 0.7625, 0.1658, 0.561], ["N", 0.5965, 0.8796, 0.4316], ["O", 0.8131, 0.3509, 0.5413], ["N", 0.1069, 0.9342, 0.7316], ["N", 0.5731, 0.0299, 0.5757], ["O", 0.9621, 0.4225, 0.3063], ["N", 0.8002, 0.0922, 0.3611], ["O", 0.3159, 0.3076, 0.4493], ["O", 0.6214, 0.3488, 0.7297], ["Hf", 0.7813, 0.3434, 0.4599], ["N", 0.974, 0.3499, 0.4349], ["O", 0.8865, 0.3939, 0.7534], ["Hf", 0.6459, 0.4129, 0.805], ["O", 0.3344, 0.024, 0.2115], ["Hf", 0.0993, 0.2617, 0.4578], ["O", 0.4143, 0.312, 0.5952], ["O", 0.5066, 0.2346, 0.5248], ["Hf", 0.3326, 0.9084, 0.2713], ["N", 0.1569, 0.6439, 0.3829], ["O", 0.1064, 0.6291, 0.5478], ["Hf", 0.8224, 0.023, 0.6578], ["Hf", 0.9615, 0.2864, 0.3579], ["Hf", 0.7688, 0.3075, 0.6842], ["N", 0.7264, 0.7242, 0.4374], ["O", 0.6787, 0.4528, 0.4799], ["O", 0.6466, 0.489, 0.6289], ["N", 0.6537, 0.7741, 0.3287], ["O", 0.9324, 0.5584, 0.4548], ["O", 0.0852, 0.4563, 0.6792], ["O", 0.9936, 0.1516, 0.7159], ["Ta", 0.2707, 0.3633, 0.8092], ["Hf", 0.1196, 0.5673, 0.46], ["O", 0.1974, 0.3036, 0.6346], ["O", 0.7828, 0.6053, 0.8202], ["Ta", 0.075, 0.5327, 0.7512], ["O", 0.3475, 0.2366, 0.3374], ["N", 0.4611, 0.5276, 0.6826], ["H", 0.3991, 0.1211, 0.2046], ["H", 0.7147, 0.4861, 0.2538], ["H", 0.569, 0.8787, 0.2186], ["H", 0.4096, 0.7464, 0.2081], ["H", 0.682, 0.2045, 0.8462], ["H", 0.8411, 0.8355, 0.8492], ["H", 0.3824, 0.5263, 0.8922], ["H", 0.2104, 0.4582, 0.8968]]}, "definitions": "The barrier for holes is the channel's valence edge less the insulator's, and that for electrons is the insulator's conduction edge less the channel's. By our own rule, the glass's valence edge passes over one filled level for every 20 anions, which in oxides usually puts it 0.2 to 0.7 eV under the highest, and with nitrogen can put it further. Its conduction edge passes over up to as many empty levels that are spread over fewer than ten atoms.", "run_times": ["r²SCAN and HSE06 on the channel in our DFT code, 2 runs (3 to 12 atoms): 8 to 30 s each on 16 vCPUs (AMD EPYC, Intel Xeon).", "melt, quench and vibrations of the glass with PET-MAD, 6 runs (106 atoms): 1,118 to 2,559 s each on 4 vCPUs (AMD EPYC, Intel Xeon).", "r²SCAN relaxation of the glass in our DFT code, 6 runs (106 atoms): 169 to 480 s each on 16 vCPUs (AMD EPYC).", "levels of the glass in our DFT code, once with HSE06 and twice with dielectric-dependent PBE0, 6 runs (106 atoms): 411 to 628 s each on 16 vCPUs (AMD EPYC).", "melt and quench of the film with PET-MAD, 16 runs (126 atoms): 1,849 to 2,715 s each on 4 vCPUs (AMD EPYC).", "relaxation of the sheet on the film with PET-MAD and D3, 16 runs (162 atoms): 341 to 681 s each on 4 vCPUs (AMD EPYC, Intel Xeon).", "r²SCAN+rVV10 relaxation of the stack in our DFT code, 16 runs (162 atoms): 91 to 191 s each on 16 vCPUs (AMD EPYC)."]}